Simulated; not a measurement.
{"formula": "AgIn4SnS8", "space_group": "R3m", "property": "plasma frequency and Fermi velocity", "method": {"name": "r²SCAN", "program": "The DFT code and BoltzTraP2 26.3.1", "known_error": "In our tests on 28 metals, its plasma frequencies missed the measured ones by 13% in the median and were mostly too high, most of all in the magnets Fe and FeSn, at 1.7 and 2.6 times the measured."}, "notes": ["BoltzTraP2 interpolated the bands from 85 irreducible k-points. The sums over the Fermi surface are at 300 K, without spin–orbit coupling. The plasma frequency is Drude's, unscreened. All electrons are taken to have one mean free path λ, which isn't calculated. Correlations that make electrons heavier are left out."], "structure": {"cell": {"a": 7.773, "c": 18.761}, "sites": [["Ag", "3a", 0, 0, 0], ["In", "3a", 0, 0, 0.2458], ["In", "9b", 0.1731, 0.8269, 0.456], ["Sn", "3a", 0, 0, 0.6297], ["S", "3a", 0, 0, 0.3824], ["S", "3a", 0, 0, 0.8658], ["S", "9b", 0.1573, 0.8427, 0.7106], ["S", "9b", 0.1774, 0.8226, 0.2035]], "relaxed_in": "r²SCAN", "starting_structure": "a calculated one from the Alexandria database"}, "values": {"plasma_frequency_eV": 2.04, "rms_fermi_velocity_1e5_m_per_s": 4.39, "resistivity_times_mean_free_path_1e-16_ohm_m2": 53.9, "lowest_plasma_frequency_eV": 1.84, "highest_plasma_frequency_eV": 2.14, "resistivity_times_mean_free_path_along_best_axis_1e-16_ohm_m2": 47.9, "resistivity_times_mean_free_path_along_worst_axis_1e-16_ohm_m2": 72.0}, "ground_state": {"method": "r²SCAN", "program": "dft", "energy_above_hull_meV_per_atom": 36, "magnetic_order": "none"}, "notes_on_the_results": {"notes": ["The plasma frequency is 2.14 eV in the ab plane and 1.84 along c, with a root mean square of 2.04. On their own k-mesh, these sums have 0.19 states per eV and atom at the Fermi level.", "The resistivity times λ is 47.9 × 10⁻¹⁶ Ω m² in the ab plane and 72.0 along c, with a harmonic mean of 53.9."]}, "run_times": {"this_property": ["r²SCAN single point with band energies, 3 runs (14 atoms, 5×5×5 k-mesh): from 11 s (bands at 32 k-points) to 38 s (bands at 320 k-points) on 16 vCPUs (AMD EPYC), summing to 68 s.", "BoltzTraP2, band interpolation and Boltzmann transport, 2 runs (14 atoms, 4 bands): 2 s (32 irreducible k-points) and 2 s (85 irreducible k-points) on 4 vCPUs (AMD EPYC).", "Together these used 18 vCPU-minutes."]}}